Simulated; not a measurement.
{"formula": "Ba2InSbSe5", "space_group": "Cmc2_1", "property": "an insulator's band gap by Slater's half-occupation idea, a semilocal stand-in for GW", "method": {"name": "the DFT-1/2 method, starting from the crystal as relaxed in r²SCAN+rVV10", "program": "VASP 6.6.1; Quantum ESPRESSO 7.5 for the free atoms' tabulated potentials", "run_in": "PBEsol-1/2", "in_general": "Ferreira, Marques and Teles's method (2008) adds to PBEsol the change in an atom's potential on losing half an electron, cut off to give the widest gap. It is self-consistent, without spin–orbit coupling. Against Tran and Blaha's measured gaps (2017), ours average 0.3 eV too wide for 32 semiconductors (at worst 1.0), and too narrow for five wide-gap oxides (0.5), seven wide-gap halides (1.0), and copper(I) oxide and halides (0.9). Quantum ESPRESSO's atomic code gives that change in the potential, and VASP the levels. Our own scripts trim the change, add it to the PAW data, choose the shells and radii, and find the band edges.", "caveats": ["Its base functional and its rule for d shells were kept here partly because the alternatives overshot measured gaps further, and this crystal may have been among those compared."]}, "notes": ["In plain PBEsol, the valence top's projection on the atoms' orbitals is 72% Se p and 21% Sb s. Half an electron was taken from Se 4p."], "caution": "Some of these results are doubtful; see the notes after them.", "structure": {"cell": {"a": 4.304, "b": 19.022, "c": 13.157}, "sites": [["Ba", "4a", 0, 0.1134, 0], ["Ba", "4a", 0, 0.1297, 0.3788], ["In", "4a", 0, 0.4393, 0.2418], ["Sb", "4a", 0, 0.218, 0.6658], ["Se", "4a", 0, 0.0439, 0.6306], ["Se", "4a", 0, 0.2836, 0.0252], ["Se", "4a", 0, 0.3104, 0.3213], ["Se", "4a", 0, 0.3545, 0.687], ["Se", "4a", 0, 0.4963, 0.9121]], "relaxed_in": "r²SCAN+rVV10", "starting_structure": "a measured one from the Crystallography Open Database"}, "values": {"band_gap_in_PBEsol-1/2_in_eV": 1.59, "excess_of_the_least_direct_gap_over_the_band_gap_in_PBEsol-1/2_in_eV": 0.43}, "notes_on_the_results": {"notes": ["Band gap in PBEsol-1/2, by VASP, on the structure that r²SCAN+rVV10 gave: 1.59 eV, indirect, from a point near k = (0.28, 0.96, 0.02) to Γ. The least direct gap is 2.02 eV, at Γ. Here k is in the reciprocal axes of the conventional cell.", "The radius was scanned on a coarser k-mesh, where plain PBEsol gives a gap of 0.75 eV. With Se 4p's potential cut off at 1.66, 1.94 and 2.27 Å, the gap is 1.47, 1.59 and 1.41 eV, so 1.91 Å was taken, at the peak of a curve through those.", "With the correction, Sb 5s holds 23% of the top on that mesh, short of the quarter from which a shell is corrected. Correcting it too would give 1.84 eV there, in place of 1.59. That threshold is only a convention, and a like crystal may fall on its other side.", "With the correction, the projection is 71% Se p and 23% Sb s at the valence top, and 52% In s, 25% Se p and 14% Se s at the conduction bottom. The tin and lead chalcogenides that we tested have such a top too, and their gaps came out too wide by about 0.6 eV or more, partly for want of spin–orbit coupling.", "Band gap in r²SCAN+rVV10 itself, by our DFT code in the ground state: 1.12 eV, indirect, from a point near k = (0.27, 0.95, 0.01) to Γ."], "on_the_method": {"caveats": ["With the correction, the projection is 71% Se p and 23% Sb s at the valence top, and 52% In s, 25% Se p and 14% Se s at the conduction bottom. The tin and lead chalcogenides that we tested have such a top too, and their gaps came out too wide by about 0.6 eV or more, partly for want of spin–orbit coupling."]}}, "run_times": {"this_calculation": ["VASP, PBEsol-1/2 ground state and band-edge search, with the coarser runs that choose the correction (18 atoms, 20 k-points): 17 min on 16 vCPUs (Intel Xeon)."]}}